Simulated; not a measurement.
{"formula": "Sr3Nb2MoO9", "space_group": "P-3m1", "property": "relaxed structure and formation energy", "method": {"name": "r²SCAN+U (U = 2.7 eV on Mo)", "program": "dft", "known_error": "On oxides and halides with a U in our tests, it missed measured formation enthalpies by 0.03 eV per atom and volumes by 1% on average. Its competing phases and elements may have used any of our builds. Put on one zero, their energies agreed within 0.13 meV per atom in nine of ten, but about one magnetic run in fifty ended in another state."}, "notes": ["A learned potential took the relaxation's first steps, and DFT finished it. No distortion of lower symmetry was looked for, except any that an order of spins or orbitals brings, so the crystal may be unstable against one.", "The hull is built from a list of measured and predicted phases of these elements, in the same method. Most of those were relaxed by a learned potential and then loosely by DFT, which in a few left the potential's cell as it was.", "The energies of the metals with a U, and of O₂, F₂ and Cl₂, each have a shift that is fitted to measured formation enthalpies.", "The states at the Fermi level are averaged over about 0.1 eV.", "A label such as Sr1 counts that element's sites, in the structure's order.", "The formation energy is relative to fcc Sr (ferromagnetic in r²SCAN, unlike the real metal; the moments lower that metal by about 8 meV per Sr atom), bcc Nb, Mo's fitted energy and O₂'s fitted energy.", "Our list of phases has no other structure of this formula, so none was compared.", "r²SCAN+U can choose the wrong magnetic order, or give one to a crystal that really has none."], "caution": "Some of these results are doubtful; see the notes after them.", "structure": {"cell": {"a": 5.714, "c": 7.017}, "sites": [["Sr", "1a", 0, 0, 0], ["Sr", "2d", "1/3", "2/3", 0.3379], ["Nb", "2d", "1/3", "2/3", 0.8313], ["Mo", "1b", 0, 0, 0.5], ["O", "3e", 0.5, 0, 0], ["O", "6i", 0.1697, 0.8303, 0.673]], "relaxed_in": "r²SCAN+U (U = 2.7 eV on Mo)", "before_relaxation": {"source": "a calculated one from the Alexandria database", "space_group": "P-3m1", "cell": {"a": 5.798, "c": 7.117}, "sites": [["Sr", "1a", 0, 0, 0], ["Sr", "2d", "1/3", "2/3", 0.3371], ["Nb", "2d", "1/3", "2/3", 0.8317], ["Mo", "1b", 0, 0, 0.5], ["O", "3e", 0.5, 0, 0], ["O", "6i", 0.1697, 0.8303, 0.673]]}}, "values": {"formation_energy_eV_per_atom": -3.058, "energy_above_hull_meV_per_atom": 52, "band_gap_eV": 0.0, "states_at_fermi_level_per_eV_per_atom": 0.14, "unenhanced_sommerfeld_coefficient_mJ_per_K2_per_mol_of_atoms": 0.34, "density_g_per_cm3": 5.76, "volume_Å3_per_atom": 13.23, "magnetic_order": "ferromagnetic", "kind_of_order_is_decided_in_this_method": true, "net_moment_μB_per_formula_unit": 2.0, "dimensions_of_bonding": 3, "is_polar": false, "nearest_neighbours_Å": {"Nb–O": 1.96, "Mo–O": 2.07, "Sr–O": 2.84}, "neighbours": {"Sr1": "12 O (6 at 2.84 and 6 at 2.86 Å) [SrO₁₂ cuboctahedron]", "Sr2": "12 O (9 at 2.86 and 3 at 2.89 Å) [SrO₁₂ cuboctahedron]", "Nb": "6 O (3 at 1.96 and 3 at 2.03 Å) [NbO₆ octahedron]", "Mo": "6 O at 2.07 Å [MoO₆ octahedron]", "O1": "2 Nb at 2.03 Å (180° apart) and 4 Sr (2 at 2.86 and 2 at 2.89 Å)", "O2": "1 Nb at 1.96 Å, 1 Mo at 2.07 Å (Nb–O–Mo 179°) and 4 Sr (1 at 2.84 and 3 at 2.86 Å)"}, "shortest_distances_of_other_pairs_Å": {"Sr–Nb": 3.46, "Sr–Mo": 3.49}, "lowest_mixture_of_other_formulas": [{"formula": "Sr5Nb4O15", "space_group": "P-3c1", "share_of_atoms": 0.533, "formation_energy_eV_per_atom": -3.308, "structure_is_from": "the Materials Project"}, {"formula": "Sr2NbMoO6", "space_group": "P2_1/c", "share_of_atoms": 0.444, "formation_energy_eV_per_atom": -3.028, "structure_is_from": "Alexandria"}, {"formula": "Mo", "share_of_atoms": 0.022}], "energy_above_that_mixture_meV_per_atom": 52}, "notes_on_the_results": {"notes": ["Through its 12 O, Sr1 shares faces with 6 Sr, 6 Nb and 2 Mo, and corners with 12 Sr. Through its 12 O, Sr2 shares faces with 6 Sr, 5 Nb and 3 Mo, and corners with 12 Sr. Through its 6 O, Nb shares faces with 8 Sr, and corners with 3 Nb (Nb–O–Nb 180°) and 3 Mo. Through its 6 O, Mo shares faces with 8 Sr, and corners with 6 Nb.", "The lowest calculated mixture of competing phases rests on the fitted energy of Mo, with which that metal's compounds are usually off by 0.1 eV for each of its atoms, and seldom by over 0.3. Alloys and other metal-rich compounds of Mo are left out in r²SCAN+U, and one of them might lower the mixture.", "The Mo ions lie on a symmetry axis and, by a rough count from the net moment, may have their d level partly filled. Uniform strains that split it led to no clearly lower state, but no run started from a Jahn–Teller distortion that alternates from ion to ion. So r²SCAN+U could have missed a gap that needs such a distortion, or an order of the orbitals or charges.", "Occupations of the d shells' natural orbitals, out of 1 for each spin, with U = 2.7 eV on Mo: Mo, majority 0.95 × 3, 0.29 × 2 and minority 0.26 × 2, 0.18 × 2, 0.17.", "The electrons with a U may settle in several states, and this is the lowest that a search found in this cell.", "Its Fermi level lies about 0.8 eV above a gap of about 0.6 eV, with 1 electron between them for every 15 atoms.", "The crystal comes out as a metal with its U, which suits insulators: a U favours moments, and an order of charges or orbitals that would open a gap can be missed."]}, "run_times": {"relaxation_and_ground_state": ["The learned potential PET-MAD, first guess at the structure, which DFT may not use (15 atoms): 12 s on 4 vCPUs (Intel Xeon).", "r²SCAN+U single point, 7 runs (15 atoms): from 9 s (36 k-points, spin-polarised, light settings) to 17 s (144 k-points, spin-polarised, light settings) on 4 vCPUs (AMD EPYC), summing to 88 s.", "r²SCAN+U single point, 9 runs (spin-polarised): from 10 s (30 atoms, 72 k-points, light settings) to 68 s (60 atoms, 144 k-points) on 16 vCPUs (AMD EPYC), summing to 3.0 min.", "r²SCAN+U search for the lowest filling of the orbitals, 2 runs (15 atoms, 18 k-points, spin-polarised, light settings): 7 to 8 s each on 4 vCPUs (AMD EPYC).", "r²SCAN+U relaxation, 3 runs (spin-polarised): from 19 s (15 atoms, 243 k-points, 7 steps) to 70 s (60 atoms, 98 k-points, 5 steps) on 16 vCPUs (AMD EPYC), summing to 1.9 min.", "r²SCAN+U single point with band energies, 2 runs (15 atoms, 525 k-points, spin-polarised): 14 s (bands at 21 k-points) and 24 s (bands at 131 k-points) on 16 vCPUs (AMD EPYC).", "Together these used 96 vCPU-minutes."]}}